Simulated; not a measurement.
{"formula": "Fe3Co4Ge", "space_group": "P4/mmm", "property": "orbital make-up of the electronic states", "method": {"name": "r²SCAN, with Löwdin's projections of the states", "program": "our DFT code", "known_error": "In our tests on 61 crystals, our DFT code and VASP agreed within 0.05 eV on a centre and 1 point on a share nine times in ten, but another choice of orbitals often changes a share by 10 to 60% of itself, and typically moves a centre by 0.1 eV, or by 0.3 for an early metal's d and 0.7 for a metal's p."}, "notes": ["Our DFT code projects the states on free atoms' orbitals, made orthogonal by Löwdin's method, and our own script averages over energy, so counts and shares are approximate.", "A shell's centre is the mean energy of the middle 80% of its filled states, over all its element's atoms, and its marks are the means around their 10% and 90% points. Its count includes its share of the bonds, so a formally empty shell has one too.", "Energies are from the Fermi level, and states are counted down to −12 eV, or −17 for Ge 4s and Ge 4p. A shell may have gaps between its marks, so its centre is a mean and needn't be a level. Weight in a distant band can pull a mark far out, and the centre too.", "Densities of states are of both spins, and are converged to about 5%, except beside narrow peaks and in dips. Those at the Fermi level are averaged over about 0.1 eV, so beside a steep edge they take in its tail.", "The rest of the states lies in shells that aren't named, such as most elements' outer s, or in no orbital, as between the atoms. Most metals' empty p shells aren't projected on, so their neighbours' counts and shares take in part of that weight.", "The remaining notes are on the crystal's structure and ground state.", "r²SCAN puts the magnetic metals Cr, Fe and Co too low in energy beside many of their compounds, so one that has been made can seem unstable, most of all where that element is among its competing phases.", "r²SCAN can give a metal moments that are too large, or that the real one lacks, and can choose the wrong order."], "structure": {"cell": {"a": 4.029, "c": 5.691}, "sites": [["Fe", "1a", 0, 0, 0], ["Fe", "1b", 0, 0, 0.5], ["Fe", "1c", 0.5, 0.5, 0], ["Co", "4i", 0, 0.5, 0.2458], ["Ge", "1d", 0.5, 0.5, 0.5]], "relaxed_in": "r²SCAN", "starting_structure": "a calculated one from the Alexandria database"}, "values": {"filled_shells": {"Fe 3d": {"electrons_per_atom": 6.6, "centre_eV": -3.67, "lower_mark_eV": -5.6, "upper_mark_eV": -1.9}, "Co 3d": {"electrons_per_atom": 7.8, "centre_eV": -2.87, "lower_mark_eV": -5.0, "upper_mark_eV": -1.3}, "Ge 4s": {"electrons_per_atom": 1.5, "centre_eV": -10.23, "lower_mark_eV": -11.8, "upper_mark_eV": -4.1}, "Ge 4p": {"electrons_per_atom": 3.4, "centre_eV": -4.96, "lower_mark_eV": -7.4, "upper_mark_eV": -1.6}}, "states_at_the_fermi_level_per_eV_per_atom": 0.24, "mean_states_per_eV_per_atom_in_ranges_from_the_fermi_level": {"−1.5 to 0 eV": 0.49, "−0.3 to 0 eV": 0.19, "0 to 0.3 eV": 0.36, "0 to 1.5 eV": 1.09}, "shares_at_the_fermi_level_percent": {"Fe 3d": 34, "Co 3d": 26, "Ge 4p": 12, "Ge 4s": 2, "the rest": 25}, "states_at_the_fermi_level_per_eV_per_atom_of_its_element": {"Fe 3d": 0.22, "Co 3d": 0.13, "Ge 4s": 0.042, "Ge 4p": 0.23}}, "ground_state": {"method": "r²SCAN", "program": "our DFT code", "energy_above_hull_meV_per_atom": 6, "magnetic_order": "ferromagnetic"}, "notes_on_the_results": {"notes": ["Within 1.5 eV of the Fermi level the density of states, per eV and atom and averaged over about 0.1 eV, is highest (2.05) at +1.30 eV. Within 1.5 eV of the Fermi level it is lowest (0.17) at −0.35 eV."]}, "run_times": {"this_property": ["Our DFT code, r²SCAN single point with density of states (8 atoms, 486 k-points, 3,072-point k-mesh for the density of states, spin-polarised): 29 s on 16 vCPUs (AMD EPYC)."]}}